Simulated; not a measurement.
{"formula": "Ir3Pd", "space_group": "I4/mmm", "property": "electric field gradients and quadrupole couplings", "method": {"name": "r²SCAN", "program": "our DFT code", "known_error": "These runs use's own PAW data, which differ from the ground state's."}, "notes": ["The gradients are for atoms at rest. Vzz is the tensor's principal value of largest size. A coupling is the size of eQVzz/h, for the isotope's tabulated quadrupole moment Q (Stone, IAEA, INDC(NDS)-0833, 2021). A site's number counts its element's sites in the structure's order.", "Spin–orbit coupling is left out, which can move the gradients at and beside Ir. In our tests it moved some heavy elements' by next to nothing, and Bi's in Bi₂Se₃ by over half."], "caution": "Some of these results are doubtful; see the notes after them.", "values": {"sites": {"Ir1": {"Vzz_1e21_V_per_m2": -1.58, "asymmetry": 0.0, "Vzz_axis": "along c", "isotope": "191Ir", "quadrupole_coupling_size_MHz": 31.3, "highest_NQR_line_MHz": 15.6}, "Ir2": {"Vzz_1e21_V_per_m2": 1.11, "asymmetry": 0.0, "Vzz_axis": "along c", "isotope": "191Ir", "quadrupole_coupling_size_MHz": 21.9, "highest_NQR_line_MHz": 11.0}, "Pd": {"Vzz_1e21_V_per_m2": -1.03, "asymmetry": 0.0, "isotope": "105Pd", "quadrupole_coupling_size_MHz": 16.4, "highest_NQR_line_MHz": 4.91}}}, "structure": {"cell": {"a": 3.845, "c": 7.74}, "sites": [["Ir", "2a", 0, 0, 0], ["Ir", "4d", 0, 0.5, 0.25], ["Pd", "2b", 0, 0, 0.5]], "relaxed_in": "r²SCAN", "starting_structure": "a calculated one from the Alexandria database"}, "ground_state": {"method": "r²SCAN", "program": "our DFT code", "energy_above_hull_meV_per_atom": 127, "magnetic_order": "none"}, "notes_on_the_results": {"notes": ["By Löwdin's projections in our DFT code, Ir1's d orbitals hold 7.83 electrons, and dxy + dx²−y² − (dxz + dyz)/2 − dz² is +0.08, with z along the axis of Vzz; Ir2's d orbitals hold 7.90 electrons, and dxy + dx²−y² − (dxz + dyz)/2 − dz² is −0.03, with z along the axis of Vzz. These counts move charge from anions to cations, so they compare only between sites with like neighbours, and to about 0.03 electron. A positive imbalance makes Vzz more positive, but uneven p orbitals, which aren't counted, often outweigh it.", "The gradient at Pd is what is left of large parts that cancel. In our repeats of gradients over 0.3 × 10²¹ V/m² that passed our other checks, our DFT code's and VASP's sizes differed by over a quarter at 3 of 36 sites of Pd.", "The gradient at Ir1 and Ir2 is less sure than the known error says.", "At Pd, a coarser mesh of k-points may change the gradient by up to a quarter, or by 0.04 × 10²¹ V/m² where it is small."]}, "run_times": {"this_property": ["Our DFT code, r²SCAN single point with electric field gradients (4 atoms, 18,000 k-points): 59 s on 4 vCPUs (Intel Xeon).", "Our DFT code, r²SCAN single point with electric field gradients on a coarser k-mesh as a check (4 atoms, 6,615 k-points): 34 s on 4 vCPUs (Intel Xeon).", "Our DFT code, r²SCAN single point (4 atoms, 3,456 k-points): 28 s on 4 vCPUs (Intel Xeon).", "Together these used 8.1 vCPU-minutes."]}}